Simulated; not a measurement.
{"formula": "RhPt2Cu", "space_group": "P4/mmm", "property": "Bader charges", "method": {"name": "r²SCAN, with Bader's analysis of the density", "program": "our DFT code", "known_error": "In our tests on over 100 crystals, our DFT code's and VASP's mean charges of an element differed by 0.01 e in the median, and by about 0.3 e at most, in perchlorates, where our DFT code's match a calculation with all the electrons."}, "notes": ["A Bader charge is not an oxidation state: in a salt it's usually smaller, and in an alloy it also counts how the atoms share the space.", "Our own script averages the atoms' charges, and gives any maximum of the density on a bond between two like atoms of a non-metal or metalloid to those atoms.", "Electrons between the atoms, as in an electride, count as an atom's unless the density has a maximum there.", "The values leave out spin–orbit coupling."], "values": {"mean_charges_e": {"Rh": 0.1, "Pt": -0.27, "Cu": 0.45}, "mean_basin_volumes_Å3": {"Rh": 13.9, "Pt": 16.1, "Cu": 9.9}}, "structure": {"cell": {"a": 3.829, "c": 3.831}, "sites": [["Rh", "1a", 0, 0, 0], ["Pt", "2e", 0, 0.5, 0.5], ["Cu", "1c", 0.5, 0.5, 0]], "relaxed_in": "r²SCAN", "starting_structure": "a calculated one from the Alexandria database"}, "ground_state": {"method": "r²SCAN", "program": "our DFT code", "energy_above_hull_meV_per_atom": 40, "magnetic_order": "none"}, "notes_on_the_results": {"notes": ["The remaining notes are on the crystal's structure and ground state.", "The crystal lies 40 meV per atom above another structure of this formula, one from Alexandria in space group Cmmm."]}, "run_times": {"this_property": ["Our DFT code, r²SCAN single point with Bader charges (4 atoms, 3,456 k-points): 29 s on 4 vCPUs (Intel Xeon)."]}}